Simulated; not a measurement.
{"formula": "GaRuSbO6", "space_group": "P4_2nm", "property": "magnetic ground state among collinear orders", "method": {"name": "r²SCAN", "program": "dft", "known_error": "On insulators without a U in our tests, it told rightly whether a magnet has a net moment or is an antiferromagnet in 124 of 135, missed measured ordered moments by 0.4 μB on average, and gave an order to 9 of 22 that really have none."}, "notes": ["The moments are spins alone, and a site's is that within a sphere whose radius is about 0.4 of its atom's shortest bond. That holds only a third to three quarters of a 4d or 5d ion's spin.", "A label such as O1 counts that element's sites, in the structure's order.", "The values with spin–orbit coupling rest on a further run, with no atom moved and the spins started along c. All the others leave it out.", "The magnetic orders were compared without spin–orbit coupling, which is strong on Ru, and can change which is lowest."], "caution": "Some of these results are doubtful; see the notes after them.", "values": {"magnetic_order": "antiferromagnetic", "kind_of_order_is_decided_in_this_method": true, "net_moment_μB_per_formula_unit": 0.0, "site_moments_μB": {"Ru": [1.14, -1.14], "O1": [0.04, -0.04], "O2": [0.06, -0.06], "O3": [0.07, -0.07]}, "with_spin_orbit": {"sizes_of_spin_moments_μB": {"Ru": 1.13}}, "without_it_on_the_same_k_points": {"sizes_of_spin_moments_μB": {"Ru": 1.14}}, "list_of_orders": [{"order": "the ground state's order (spins opposed in all of the Ru–Ru pairs at 4.57 Å and half at 5.65 Å)", "energy_meV_per_magnetic_atom": -12.1}, {"order": "spins opposed in half of the Ru–Ru pairs at 4.57 Å and half at 5.65 Å", "energy_meV_per_magnetic_atom": -11.3}, {"order": "spins opposed in none of the Ru–Ru pairs at 4.57 Å and all at 5.65 Å", "energy_meV_per_magnetic_atom": -6.6}, {"order": "spins opposed in none of the Ru–Ru pairs at 4.57 Å and half at 5.65 Å", "energy_meV_per_magnetic_atom": -3.5}, {"order": "parallel spins", "energy_meV_per_magnetic_atom": 0}]}, "structure": {"cell": {"a": 4.57, "c": 9.261}, "sites": [["Ga", "2a", 0, 0, 0], ["Ru", "2a", 0, 0, 0.3334], ["Sb", "2a", 0, 0, 0.6668], ["O", "4c", 0.1922, 0.1922, 0.1643], ["O", "4c", 0.1949, 0.1949, 0.4994], ["O", "4c", 0.1956, 0.1956, 0.8336]], "relaxed_in": "r²SCAN", "starting_structure": "a calculated one from the Alexandria database"}, "ground_state": {"method": "r²SCAN", "program": "dft", "energy_above_hull_meV_per_atom": 8}, "notes_on_the_results": {"notes": ["By their coarse meshes of k-points, the list's energies can be several meV off.", "Spins are opposed in all of the Ru–Ru pairs at 4.57 Å and in half at 5.65 Å. The spins form (111) layers 1.5 Å apart, two up and two down.", "This is the lowest state found from eight collinear starts. The list's distances and energies, per Ru, are from rougher runs with fewer k-points, on the structure relaxed from parallel spins. With the full k-points, and relaxed only where that promised a gain, this state lies 12.1 meV per Ru below parallel spins. The list leaves out the state without moments, which lies at +627.", "Without a U, the gap in r²SCAN of a compound with moments on an open d shell can be several times too narrow."]}}